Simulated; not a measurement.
{"formula": "YRh6P4", "space_group": "P-6", "property": "Bader charges", "method": {"name": "r²SCAN, with Bader's analysis of the density", "program": "our DFT code", "known_error": "In our tests on over 100 crystals, our DFT code's and VASP's mean charges of an element differed by 0.01 e in the median, and by about 0.3 e at most, in perchlorates, where our DFT code's match a calculation with all the electrons."}, "notes": ["Sites are numbered by element in the order of the structure's list, and are given only where an element's atoms differ by 0.05 e or more.", "A Bader charge is not an oxidation state: in a salt it's usually smaller, and in an alloy it also counts how the atoms share the space.", "Our own script averages the atoms' charges, and gives any maximum of the density on a bond between two like atoms of a non-metal or metalloid to those atoms.", "Electrons between the atoms, as in an electride, count as an atom's unless the density has a maximum there."], "values": {"mean_charges_e": {"Y": 1.8, "Rh": -0.17, "P": -0.2}, "charges_of_unlike_sites_e": {"Rh1": -0.06, "Rh2": -0.28, "P1": -0.11, "P2": -0.23}, "mean_basin_volumes_Å3": {"Y": 13.5, "Rh": 15.0, "P": 13.5}}, "structure": {"cell": {"a": 6.959, "c": 3.755}, "sites": [["Y", "1a", 0, 0, 0], ["Rh", "3j", 0.4966, 0.0649, 0], ["Rh", "3k", 0.1765, 0.7818, 0.5], ["P", "1c", "1/3", "2/3", 0], ["P", "3k", 0.3709, 0.1726, 0.5]], "relaxed_in": "r²SCAN", "starting_structure": "a calculated one, made by putting other elements into a structure from the Materials Project or the Crystallography Open Database and relaxing it with the learned potential PET-OMat"}, "ground_state": {"method": "r²SCAN", "program": "our DFT code", "energy_above_hull_meV_per_atom": 47, "magnetic_order": "none"}, "run_times": {"this_property": ["Our DFT code, r²SCAN single point with Bader charges (11 atoms, 637 k-points): 47 s on 4 vCPUs (AMD EPYC)."]}}